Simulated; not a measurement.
{"formula": "Y2Mn12P7", "space_group": "P-6", "property": "orbital make-up of the electronic states", "method": {"name": "r²SCAN, with Löwdin's projections of the states", "program": "our DFT code", "known_error": "In our tests on 61 crystals, our DFT code and VASP agreed within 0.05 eV on a centre and 1 point on a share nine times in ten, but another choice of orbitals often changes a share by 10 to 60% of itself, and typically moves a centre by 0.1 eV, or by 0.3 for an early metal's d and 0.7 for a metal's p."}, "notes": ["Our DFT code projects the states on free atoms' orbitals, made orthogonal by Löwdin's method, and our own script averages over energy, so counts and shares are approximate.", "A shell's centre is the mean energy of the middle 80% of its filled states, over all its element's atoms, and its marks are the means around their 10% and 90% points. Its count includes its share of the bonds, so a formally empty shell has one too.", "Energies are from the Fermi level, and states are counted down to −12 eV, or −17 for Y 4d and P 3p. A shell may have gaps between its marks, so its centre is a mean and needn't be a level. Weight in a distant band can pull a mark far out, and the centre too.", "Densities of states are of both spins, and are converged to about 5%, except beside narrow peaks and in dips. Those at the Fermi level are averaged over about 0.1 eV, so beside a steep edge they take in its tail.", "The rest of the states lies in shells that aren't named, such as most elements' outer s, or in no orbital, as between the atoms. Most metals' empty p shells aren't projected on, so their neighbours' counts and shares take in part of that weight.", "The d shell of Y is wide enough to take in part of the neighbours' states, so its weight in the filled states and at the Fermi level can be too high.", "The remaining notes are on the crystal's structure and ground state.", "r²SCAN can give a metal moments that are too large, or that the real one lacks, and can choose the wrong order.", "r²SCAN's large moments on Mn made several metals' volumes over 5% too large in our tests."], "caution": "The crystal's structure or ground state is in some doubt; see the notes after the results.", "structure": {"cell": {"a": 9.651, "c": 3.679}, "sites": [["Y", "1a", 0, 0, 0], ["Y", "1d", "1/3", "2/3", 0.5], ["Mn", "3j", 0.0984, 0.3821, 0], ["Mn", "3j", 0.3919, 0.2177, 0], ["Mn", "3k", 0.051, 0.7644, 0.5], ["Mn", "3k", 0.5358, 0.1047, 0.5], ["P", "1e", "2/3", "1/3", 0], ["P", "3j", 0.083, 0.6209, 0], ["P", "3k", 0.2489, 0.0445, 0.5]], "relaxed_in": "r²SCAN", "starting_structure": "a calculated one from the Alexandria database"}, "values": {"filled_shells": {"Y 4d": {"electrons_per_atom": 2.4, "centre_eV": -3.28, "lower_mark_eV": null, "upper_mark_eV": -0.5}, "Mn 3d": {"electrons_per_atom": 5.8, "centre_eV": -2.78, "lower_mark_eV": -5.1, "upper_mark_eV": -0.8}, "P 3p": {"electrons_per_atom": 4.0, "centre_eV": -4.78, "lower_mark_eV": -6.7, "upper_mark_eV": -1.7}}, "states_at_the_fermi_level_per_eV_per_atom": 0.53, "mean_states_per_eV_per_atom_in_ranges_from_the_fermi_level": {"−1.5 to 0 eV": 0.63, "−0.3 to 0 eV": 0.51, "0 to 0.3 eV": 0.54, "0 to 1.5 eV": 0.62}, "shares_at_the_fermi_level_percent": {"Mn 3d": 74, "Y 4d": 9, "P 3p": 6, "the rest": 11}, "states_at_the_fermi_level_per_eV_per_atom_of_its_element": {"Y 4d": 0.48, "Mn 3d": 0.68, "P 3p": 0.1}}, "ground_state": {"method": "r²SCAN", "program": "our DFT code", "energy_above_hull_meV_per_atom": 0, "magnetic_order": "antiferromagnetic"}, "notes_on_the_results": {"notes": ["Part of Y 4d lies far down, among the s bands, which pull its lower mark down to −9.5 eV, so that isn't given as a value.", "Within 1.5 eV of the Fermi level the density of states, per eV and atom and averaged over about 0.1 eV, is highest (0.88) at the upper end of that range. Within 1.5 eV of the Fermi level it is lowest (0.45) at −0.35 eV.", "The remaining notes are on the crystal's structure and ground state.", "A non-collinear magnetic order, of which none was calculated, is likely to be lower.", "In its magnetic order, a distortion strains the crystal by up to 0.2% and shifts atoms by up to 0.04 Å, which is averaged out in the structure that is given."]}, "run_times": {"this_property": ["Our DFT code, r²SCAN single point with density of states (42 atoms, 120 k-points, 504-point k-mesh for the density of states, spin-polarised): 26 min on 16 vCPUs (AMD EPYC)."]}}